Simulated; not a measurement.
{"step": "H in the O vacancy + H on a nearby anion → the vacancy + H₂, in a cell of charge +2", "site": "a vacancy of O", "place": "2.5 Å into the monoclinic HfO₂ from interface 1, monoclinic HfO₂(001) under amorphous SiO₂", "stack": "monoclinic HfO₂(001) on amorphous SiO₂", "series": ["the reactions of one O vacancy (at O114, a vacancy of O) in a stack of monoclinic HfO₂(001) on amorphous SiO₂, by the reagent", "the step H in the O vacancy + H on a nearby anion → the vacancy + H₂, in a cell of charge +2, at the O vacancy of monoclinic HfO₂ in a stack of monoclinic HfO₂(001) on amorphous SiO₂, by its depth at interface 1, monoclinic HfO₂(001) under amorphous SiO₂"], "model": "The clean cell has 267 atoms and is 11.5 × 11.6 Å in the plane. It repeats 13 Å of monoclinic HfO₂ and 14 Å of amorphous SiO₂, with no vacuum. The periodic stack has 13 Å of monoclinic HfO₂(001), at its own lattice, and 14 Å of amorphous SiO₂, with two abrupt interfaces and no hydrogen. The glass was melted and quenched between the crystal's faces, with springs to keep the crystal whole, on the learned potential NEP89, and then annealed on the learned potential PET-MAD, while a restraint kept the layers from polarising along the normal. This one was chosen from 8 that r²SCAN relaxed, by their energies, gaps, built-in fields and odd coordinations. r²SCAN aged it by keeping whichever of 377 local disturbances lowered it, and relaxed its atoms and its period. It is one model of many possible local structures.", "method": "Plane-wave PAW DFT in our DFT code, with waves that fade out about a cutoff of 510 eV and end at 561, the one k-point (¼, ¼, ¼) and 0.01 eV of Gaussian smearing. A model of springs sketched routes for this step, with its possible partners and the sides from which they meet. PET-MAD and another learned potential followed those, and proposed 2 routes. The meta-GGA r²SCAN took a single point at each one's top, and relaxed the ends of each, with all atoms free in a fixed lattice. It ran a climbing-image nudged elastic band of five inner images on 1 of them. The screened hybrid HSE06 then relaxed that route's ends and band again. The values in the double range-separated hybrid HISS are single points on HSE06's structures. A charge's periodic images are removed by this study's own solution of Komsa and Pasquarello's model for layered dielectrics. A band edge is the bulk's in the same functional, lined up by the potential in its layer. Every functional's start, top and end were solved with a search for lower electronic states. This is one step at one site of one model, and another mechanism can be lower. The energies have no vibrations, tunnelling or temperature.", "known_errors": "Against 10 measured activation energies of H₂'s reaction with dangling bonds and of the H's loss, with zero-point terms, HSE06 was 0.35 eV off on average (16% of their size). That missed our marks, but beat predicting no change between like cases. The others' mean misses were: HISS 0.36 eV (17%), r²SCAN 0.39 eV (18%). At the Si and Ge of a channel, its barriers counted from H₂ in the gas were on average 0.33 eV too low (21%), and its energies to free an H atom 0.48 eV too high (18%). Some of the measured barriers count from H₂ dissolved in the oxide, which could move that first error by 0.1 eV (6%) either way. Those are all in Si, SiGe, SiC or SiO₂, and no other material's, passivant's or step's energy was checked. In 162 cases drawn at random, a wider search from another seed found a top over 0.1 eV lower in r²SCAN for 11, by up to 1.05 eV (65% of its barrier). In 124 cases, VASP's r²SCAN barrier on the same structures differed by 0.01 eV on average (0.9%).", "notes": ["The two paths differ in whether Hf29–H269 changes, so some of the functionals' spread may come from that."], "conventions": "The reaction energy is the end's less the start's. Each is this route's own local minimum, with the reactants or the products side by side, and their lowest form can lie well under it. Atoms keep their numbers in the clean stack, but for added ones and the site's own H, which follow those, and z runs across the layers. Each near atom is given in one periodic image, so a bond may cross the cell's edge. An IAO charge is an atom's charge in our DFT code's intrinsic atomic orbitals. This thin cell's gap is wider than the bulk's, so it can hold a carrier on atoms that it would leave in a thick layer.", "bonds_in_HSE06": {"broken": ["Hf29–H269", "Hf33–H268", "Hf42–H268", "Hf43–O108", "O79–H269"], "formed": ["Hf23–O79", "H268–H269"]}, "barrier_eV": {"HSE06": 1.18, "HISS": 1.27, "r²SCAN": 1.06}, "reverse_barrier_eV": {"HSE06": 0.68, "HISS": 0.74, "r²SCAN": 0.64}, "reaction_energy_eV": {"HSE06": 0.5, "HISS": 0.53, "r²SCAN": 0.41}, "agreement_of_the_functionals": {"spread_of_the_barrier": "0.21 eV, or 18% of HSE06's barrier", "all_give_the_reaction_energy_one_sign": true}, "paths": {"HSE06": {"distance_along_it_angstrom": [0.0, 0.47, 1.02, 1.59, 2.34, 2.55, 3.56], "uncorrected_energy_eV": [0.0, 0.11, 0.58, 1.17, 0.7, 0.64, 0.47], "lengths_angstrom": {"Hf23–O79": [2.93, 2.9, 2.85, 2.74, 2.41, 2.4, 2.37], "Hf29–H269": [2.38, 2.5, 2.81, 3.23, 3.65, 3.77, 4.32], "Hf33–H268": [2.36, 2.47, 2.61, 2.68, 2.88, 2.98, 3.37], "Hf38–H268": [2.64, 2.54, 2.43, 2.31, 2.26, 2.26, 2.27], "Hf42–H268": [2.17, 2.3, 2.57, 2.84, 2.74, 2.7, 2.89], "Hf43–O108": [2.4, 2.42, 2.45, 2.54, 2.74, 2.83, 3.05], "Hf49–H268": [2.0, 1.99, 1.97, 2.07, 2.24, 2.27, 2.27], "O79–H269": [0.99, 0.98, 0.99, 1.33, 2.1, 2.19, 2.49], "H268–H269": [2.41, 2.11, 1.55, 0.93, 0.76, 0.76, 0.77]}}, "r²SCAN": {"distance_along_it_angstrom": [0.0, 0.52, 1.01, 1.53, 2.27, 2.82, 3.51], "uncorrected_energy_eV": [0.0, 0.17, 0.59, 1.04, 0.61, 0.47, 0.39], "lengths_angstrom": {"Hf23–O79": [2.91, 2.86, 2.82, 2.71, 2.4, 2.39, 2.37], "Hf33–H268": [2.36, 2.48, 2.59, 2.64, 2.86, 3.16, 3.38], "Hf38–H268": [2.63, 2.52, 2.43, 2.33, 2.26, 2.26, 2.28], "Hf42–H268": [2.17, 2.34, 2.59, 2.83, 2.73, 2.71, 2.88], "Hf43–O108": [2.39, 2.41, 2.43, 2.5, 2.71, 2.92, 3.03], "Hf49–H268": [1.99, 1.98, 1.97, 2.06, 2.22, 2.27, 2.24], "O79–H269": [0.99, 0.98, 1.0, 1.33, 2.08, 2.26, 2.49], "H268–H269": [2.4, 2.01, 1.49, 0.94, 0.76, 0.76, 0.77]}}}, "hydrogen's_vibrations_in_r²SCAN": {"moving_atoms_with_all_others_held": ["H268", "H269"], "harmonic_modes_per_cm": {"start": [833, 848, 1016, 1120, 1427, 3191], "top": ["643i", 613, 913, 1307, 1708, 2010], "end": [500, 583, 706, 851, 1244, 3823]}, "zero_point_energy_to_add_eV": {"barrier": {"H": -0.117, "D": -0.083}, "reverse_barrier": {"H": -0.072, "D": -0.051}, "reaction_energy": {"H": -0.045, "D": -0.032}}}, "rates": {"about": "Estimates as (kT/h) exp(−barrier/kT), with any zero-point term above, and with no entropy or tunnelling. They are for atoms that already lie as at that end, so the supply of a reactant isn't in them. A barrier under 0.15 eV has none, nor has a path with no top between its ends, or an end that is held or that lies over a dip. The isotope ratio is from the harmonic partition functions of the modes above. An error of 0.1 eV is a factor of 18 at 125 °C, and of 6 at 400 °C.", "forward at 125 °C": {"log10_per_second": {"HSE06": -0.5, "HISS": -1.7, "r²SCAN": 1.0}, "spread_in_decades": 2.7, "rate_over_that_with_D_for_every_moving_H": 2.8}, "forward at 400 °C": {"log10_per_second": {"HSE06": 5.2, "HISS": 4.5, "r²SCAN": 6.1}, "spread_in_decades": 1.6, "rate_over_that_with_D_for_every_moving_H": 2.0}, "reverse at 125 °C": {"log10_per_second": {"HSE06": 5.2, "HISS": 4.5, "r²SCAN": 5.7}, "spread_in_decades": 1.2, "rate_over_that_with_D_for_every_moving_H": 2.4}, "reverse at 400 °C": {"log10_per_second": {"HSE06": 8.6, "HISS": 8.1, "r²SCAN": 8.9}, "spread_in_decades": 0.8, "rate_over_that_with_D_for_every_moving_H": 2.0}}, "electrons_in_HSE06": {"gap of monoclinic HfO₂, eV": 5.68, "start": {"iao_charges": {"H268": -0.31, "H269": 0.38, "Hf49": 1.53, "Hf33": 1.51, "Hf42": 1.48, "Hf38": 1.5, "O79": -0.77}, "localised orbitals over the valence edge of monoclinic HfO₂": [{"eV": 5.19, "spin": "both", "filling": 0.0, "largest_shares": {"Hf49": 0.24, "H268": 0.14, "Hf42": 0.08, "O108": 0.06}}]}, "top": {"iao_charges": {"H268": -0.18, "H269": 0.21, "Hf49": 1.56, "Hf33": 1.51, "Hf42": 1.52, "Hf38": 1.47, "O79": -0.81}, "localised orbitals over the valence edge of monoclinic HfO₂": [{"eV": 4.94, "spin": "both", "filling": 0.0, "largest_shares": {"Hf49": 0.24, "Hf42": 0.14, "H268": 0.12, "O244": 0.06}}]}, "end": {"iao_charges": {"H268": 0.12, "H269": -0.03, "Hf49": 1.59, "Hf33": 1.52, "Hf42": 1.53, "Hf38": 1.47, "O79": -0.83}, "localised orbitals over the valence edge of monoclinic HfO₂": [{"eV": 5.33, "spin": "both", "filling": 0.0, "largest_shares": {"Hf49": 0.26, "Hf42": 0.12, "H269": 0.08, "O108": 0.06}}]}}, "ends_in_HSE06": {"start": [{"atom": "H268", "bonds_angstrom": {"Hf49": 1.997, "Hf42": 2.169, "Hf33": 2.365}, "bond_angles_degrees": [102.7, 111.1, 111.5]}, {"atom": "H269", "bonds_angstrom": {"O79": 0.986, "Hf29": 2.375}, "bond_angles_degrees": [78.3]}, {"atom": "Hf49", "bonds_angstrom": {"O191": 1.919, "H268": 1.997, "O124": 2.011, "O141": 2.053, "O108": 2.239, "O244": 2.257}}, {"atom": "Hf33", "bonds_angstrom": {"O89": 1.959, "O92": 1.998, "O52": 2.096, "O108": 2.114, "O79": 2.213, "O70": 2.23, "H268": 2.365}}, {"atom": "Hf42", "bonds_angstrom": {"O241": 1.9, "O122": 2.008, "O92": 2.1, "O244": 2.152, "O233": 2.165, "H268": 2.169, "O109": 2.419}}, {"atom": "Hf38", "bonds_angstrom": {"O85": 1.935, "O121": 2.013, "O97": 2.058, "O109": 2.103, "O79": 2.169, "O61": 2.193}}, {"atom": "O79", "bonds_angstrom": {"H269": 0.986, "Hf38": 2.169, "Hf33": 2.213}, "bond_angles_degrees": [89.0, 104.0, 121.3]}], "end": [{"atom": "H268", "bonds_angstrom": {"H269": 0.772, "Hf49": 2.27}, "bond_angles_degrees": [93.2]}, {"atom": "H269", "bonds_angstrom": {"H268": 0.772, "Hf38": 2.237}, "bond_angles_degrees": [82.7]}, {"atom": "Hf49", "bonds_angstrom": {"O191": 1.929, "O124": 1.951, "O108": 2.053, "O141": 2.06, "H268": 2.27, "O244": 2.336}}, {"atom": "Hf33", "bonds_angstrom": {"O89": 1.986, "O92": 2.03, "O52": 2.061, "O108": 2.124, "O70": 2.134, "O79": 2.14}}, {"atom": "Hf42", "bonds_angstrom": {"O241": 1.872, "O122": 1.971, "O92": 2.03, "O244": 2.129, "O233": 2.14, "O109": 2.676}}, {"atom": "Hf38", "bonds_angstrom": {"O85": 1.946, "O97": 2.059, "O121": 2.08, "O79": 2.111, "O109": 2.139, "O61": 2.192, "H269": 2.237}}, {"atom": "O79", "bonds_angstrom": {"Hf38": 2.111, "Hf33": 2.14, "Hf29": 2.32, "Hf23": 2.369}, "bond_angles_degrees": [96.7, 100.0, 101.4, 103.7, 122.3, 126.5]}]}, "near_atoms_in_HSE06_angstrom": {"start": {"H269": [-0.76, -0.01, -0.76], "H268": [0.76, -0.17, 1.11], "O79": [0.09, 0.1, -1.25], "Hf38": [0.36, 2.03, -0.3], "Hf33": [1.29, -1.66, -0.65], "O97": [-1.6, 1.52, 0.04], "O108": [0.0, -2.48, 0.81], "Hf49": [-0.57, -0.96, 2.36], "O81": [-2.38, -0.99, -1.06], "O92": [2.87, -0.79, 0.19], "O109": [2.22, 2.02, 0.68], "O70": [-0.45, -2.38, -1.86], "O191": [-1.33, 0.78, 2.62], "Hf29": [-1.39, -0.72, -2.93], "O124": [-2.32, -1.54, 1.55], "O121": [-0.01, 2.95, 1.45], "Hf39": [-1.96, -2.78, -0.14], "O244": [1.03, 0.17, 3.47], "Hf42": [2.68, 0.11, 2.08], "O61": [1.79, 2.21, -1.96], "Hf35": [-3.38, 0.81, -0.75], "O52": [2.19, -1.15, -2.47], "O56": [-2.3, 1.11, -2.58], "Hf44": [-2.01, 2.43, 1.94], "Hf23": [1.96, 0.66, -3.43], "O85": [-0.05, 3.74, -1.11], "O69": [0.0, 0.34, -4.14], "O89": [2.22, -3.36, -0.96], "O141": [-0.43, -2.71, 3.43], "O241": [3.13, -1.58, 2.83], "O233": [2.93, 1.88, 3.3], "O122": [4.54, 0.62, 1.53], "Hf43": [0.3, -4.49, 2.08], "O146": [-2.8, -0.56, 4.63]}, "top, those over 0.1 Å from the start": {"H269": [0.0, 0.0, 0.0], "H268": [0.23, 0.12, 0.89], "O79": [0.23, 0.12, -1.31], "Hf33": [1.29, -1.7, -0.75], "O97": [-1.65, 1.62, 0.0], "O108": [0.0, -2.33, 0.83], "Hf49": [-0.71, -0.97, 2.38], "O92": [2.75, -0.78, 0.3], "Hf29": [-1.36, -0.67, -2.85], "O244": [1.01, 0.19, 3.34], "Hf42": [2.77, 0.09, 2.15], "O241": [3.27, -1.54, 2.97]}, "end, those over 0.1 Å from the start": {"H269": [0.53, 0.26, 0.92], "H268": [0.13, 0.71, 1.39], "O79": [0.37, 0.22, -1.57], "Hf38": [0.34, 2.02, -0.46], "Hf33": [1.25, -1.58, -0.81], "O108": [-0.06, -1.97, 0.81], "Hf49": [-0.79, -1.05, 2.49], "O92": [2.72, -0.76, 0.33], "Hf29": [-1.35, -0.62, -2.87], "O124": [-2.46, -1.57, 1.63], "O244": [1.04, 0.09, 3.39], "Hf42": [2.81, 0.0, 2.21], "O61": [1.85, 2.37, -2.01], "O52": [2.35, -1.15, -2.51], "Hf23": [1.86, 0.69, -3.35], "O69": [-0.05, 0.42, -4.21], "O141": [-0.43, -2.85, 3.42], "O241": [3.35, -1.6, 3.03], "Hf43": [0.32, -4.66, 2.18], "O146": [-2.73, -0.67, 4.57]}}, "run_times": ["r²SCAN relaxation in our DFT code (267 atoms): 128 s on 16 vCPUs (AMD EPYC).", "r²SCAN single point with a search for lower states in our DFT code, 4 runs (267 to 268 atoms): 174 to 381 s each on 32 vCPUs (AMD EPYC, AMD EPYC 9755, Intel Xeon).", "sketches of the reaction's routes from a model of springs: 5 s on 2 vCPUs (AMD EPYC).", "searches for saddles and their ends with a learned potential, and not DFT (268 atoms): 11 s on one shared H100.", "r²SCAN single point in our DFT code, 2 runs (268 atoms): 68 to 97 s each on 16 vCPUs (AMD EPYC, Intel Xeon).", "r²SCAN relaxation of a reaction's end in our DFT code, 4 runs (268 atoms): 185 to 756 s each on 16 vCPUs (AMD EPYC, Intel Xeon, Intel Xeon 6975P-C).", "search of the reaction's routes with the learned potential PET-MAD (268 atoms): 789 s on 16 vCPUs (AMD EPYC).", "r²SCAN elastic band in our DFT code (268 atoms): 1,791 s on 32 vCPUs (Intel Xeon).", "HSE06 relaxation in our DFT code (267 atoms): 445 s on 32 vCPUs (AMD EPYC).", "HSE06 single point with a search for lower states in our DFT code (267 atoms): 61 s on one H200.", "HSE06 relaxation of a reaction's end in our DFT code, 2 runs (268 atoms): 20 to 25 s each on one H100.", "HSE06 elastic band in our DFT code (268 atoms): 157 s on one H100.", "HSE06 single point with a search for lower states in our DFT code, 3 runs (268 atoms): 63 to 65 s each on one H100.", "HISS single point with a search for lower states in our DFT code, 3 runs (268 atoms): 81 to 83 s each on one H100.", "HISS single point with a search for lower states in our DFT code (267 atoms): 89 s on one H200.", "r²SCAN displacements of hydrogen in our DFT code, 3 runs (268 atoms): 648 to 1,460 s each on 16 vCPUs (AMD EPYC, Intel Xeon)."]}